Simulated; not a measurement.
{"formula": "Sc3Mg13", "space_group": "Amm2", "property": "plasma frequency and Fermi velocity", "method": {"name": "r²SCAN", "program": "The DFT code and BoltzTraP2 26.3.1", "known_error": "In our tests on 28 metals, its plasma frequencies missed the measured ones by 13% in the median and were mostly too high, most of all in the magnets Fe and FeSn, at 1.7 and 2.6 times the measured."}, "notes": ["BoltzTraP2 interpolated the bands from 740 irreducible k-points. The sums over the Fermi surface are at 300 K, without spin–orbit coupling. The plasma frequency is Drude's, unscreened. All electrons are taken to have one mean free path λ, which isn't calculated. Correlations that make electrons heavier are left out."], "caution": "The crystal's structure or ground state is in some doubt; see the notes after the results.", "values": {"plasma_frequency_eV": 3.05, "rms_fermi_velocity_1e5_m_per_s": 3.42, "resistivity_times_mean_free_path_1e-16_ohm_m2": 20.7, "lowest_plasma_frequency_eV": 2.42, "highest_plasma_frequency_eV": 3.42, "resistivity_times_mean_free_path_along_best_axis_1e-16_ohm_m2": 18.0, "resistivity_times_mean_free_path_along_worst_axis_1e-16_ohm_m2": 28.6}, "structure": {"cell": {"a": 10.025, "b": 6.983, "c": 10.452}, "sites": [["Sc", "2a", 0, 0, 0], ["Sc", "4c", 0.241, 0, 0.2607], ["Mg", "2a", 0, 0, 0.4678], ["Mg", "2b", 0.5, 0, -0.0028], ["Mg", "2b", 0.5, 0, 0.4631], ["Mg", "4c", 0.2512, 0, 0.7913], ["Mg", "4d", 0, 0.226, 0.7335], ["Mg", "4e", 0.5, 0.2351, 0.7321], ["Mg", "8f", 0.2511, 0.2703, 0.0254]], "relaxed_in": "r²SCAN", "starting_structure": "a calculated one from the Alexandria database"}, "ground_state": {"method": "r²SCAN", "program": "dft", "energy_above_hull_meV_per_atom": 10, "magnetic_order": "none"}, "notes_on_the_results": {"notes": ["The plasma frequency is 3.42 eV along c, 3.21 along b and 2.42 along a, with a root mean square of 3.05. On their own k-mesh, these sums have 0.69 states per eV and atom at the Fermi level.", "The resistivity times λ is 18.0 × 10⁻¹⁶ Ω m² along c, 18.5 along b and 28.6 along a, with a harmonic mean of 20.7.", "The remaining notes are on the crystal's structure and ground state.", "The crystal's relaxation moved far from the starting structure."]}, "run_times": {"this_property": ["r²SCAN single point with band energies, 7 runs (16 atoms, 144 k-points): from 14 s (bands at 52 k-points) to 70 s (bands at 740 k-points) on 16 vCPUs (AMD EPYC), summing to 5.1 min.", "BoltzTraP2, band interpolation and Boltzmann transport, 4 runs (16 atoms, 10 bands): from 4 s (52 irreducible k-points) to 8 s (740 irreducible k-points) on 4 vCPUs (AMD EPYC), summing to 22 s.", "Together these used 83 vCPU-minutes."]}}